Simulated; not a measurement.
{"formula": "Fe2MoO4", "space_group": "C2/m", "property": "magnetic ground state among collinear orders", "method": {"name": "r²SCAN+U (U = 2.5 eV on Fe and 2.7 eV on Mo)", "program": "dft", "known_error": "On oxides and halides with a U in our tests, it told rightly whether a magnet has a net moment or is an antiferromagnet in 158 of 184, missed measured ordered moments by 0.3 μB on average, and gave an order to 10 of 11 that really have none. Its competing phases and elements may have used one too. Put on one zero, their energies agreed within 0.13 meV per atom in nine of ten, but about one magnetic run in fifty ended in another state."}, "notes": ["The moments are spins alone, and a site's is that within a sphere whose radius is about 0.4 of its atom's shortest bond. That holds only a third to three quarters of a 4d or 5d ion's spin.", "A label such as Fe1 counts that element's sites, in the structure's order.", "The gap in r²SCAN+U may be too narrow, but a U on Mo or W can also open a gap in a crystal that is really a metal.", "With a U, an order of the d orbitals can distort a crystal far more than it really does."], "caution": "Some of these results are doubtful; see the notes after them.", "structure": {"cell": {"a": 10.593, "b": 6.087, "c": 6.045, "beta": 124.78}, "sites": [["Fe", "4e", 0.25, 0.25, 0], ["Fe", "4i", 0.3687, 0, 0.6228], ["Mo", "2a", 0, 0, 0], ["Mo", "2c", 0, 0, 0.5], ["O", "4i", 0.2423, 0, 0.246], ["O", "4i", 0.2463, 0, 0.7636], ["O", "8j", 0.0004, 0.2471, 0.7531]], "relaxed_in": "r²SCAN+U (U = 2.5 eV on Fe and 2.7 eV on Mo)", "starting_structure": "a calculated one from the Materials Project"}, "values": {"magnetic_order": "ferrimagnetic", "kind_of_order_is_decided_in_this_method": false, "net_moment_μB_per_formula_unit": 1.0, "magnetisation_T": 0.15, "site_moments_μB": {"Fe1": -3.39, "Fe2": 3.73, "Mo1": -1.6, "Mo2": 1.78, "O1": 0.09, "O2": 0.07, "O3": 0.09}, "list_of_orders": [{"order": "spins opposed in none of the Fe–Fe pairs at 3.02 Å, none of the Fe–Mo pairs at 3.07 Å, all at 3.56 Å, all of the Fe–Fe pairs at 3.62 Å and none at 3.66 Å", "energy_meV_per_magnetic_atom": -183}, {"order": "the ground state's order (spins opposed in none of the Fe–Fe pairs at 3.02 Å, half of the Fe–Mo pairs at 3.07 Å, half at 3.56 Å, all of the Fe–Fe pairs at 3.62 Å and none at 3.66 Å)", "energy_meV_per_magnetic_atom": -179}, {"order": "spins opposed in all of the Fe–Fe pairs at 3.02 Å, half of the Fe–Mo pairs at 3.07 Å, all at 3.56 Å, half of the Fe–Fe pairs at 3.62 Å and none at 3.66 Å", "energy_meV_per_magnetic_atom": -162}, {"order": "Fe opposed to Mo (spins opposed in none of the Fe–Fe pairs at 3.02 Å, all of the Fe–Mo pairs at 3.07 Å, all at 3.56 Å, none of the Fe–Fe pairs at 3.62 Å and none at 3.66 Å)", "energy_meV_per_magnetic_atom": -133}, {"order": "parallel spins", "energy_meV_per_magnetic_atom": 0}]}, "measured": ["Measured on Fe2MoO4 (inverse spinel, Fd-3m): saturation moment per atom 0.0257 μB (0 K)."], "ground_state": {"method": "r²SCAN+U", "program": "dft", "energy_above_hull_meV_per_atom": 0}, "notes_on_the_results": {"notes": ["By their coarse meshes of k-points, the list's energies can be several meV off.", "The crystal's relaxation began in space group Imma with 14 atoms in the primitive cell, and didn't keep that symmetry.", "The magnetic order is undecided, since the runs disagree on how the lowest states rank. One of them has a net moment of 2.0 μB per formula unit, and the values are for another. Spins are opposed in all of the Mo1–Mo2 pairs at 3.02 Å and in none of the Fe1–Fe1 pairs at 3.04 Å.", "This is the lowest state found from 20 collinear starts. The list's distances and energies, per Fe or Mo atom, are from rougher runs with fewer k-points, on the structure relaxed from parallel spins. With the two compared states relaxed and with the full k-points, this state lies 205 meV per Fe or Mo atom below parallel spins. The order that is lowest in the list was relaxed too, and ended clearly higher. The list leaves out further states, from −158 up.", "The electrons with a U may settle in several states, and this is the lowest that a search found in this cell. The orbitals with a U have less symmetry than the starting structure, and the atoms were free to follow.", "A U works against bonds between atoms of Mo or W, and favours moments in their place. In our tests the U stretched the Mo–Mo pairs of four halides 0.6 to 0.7 Å beyond their measured lengths, which r²SCAN alone missed by 0.2 to 0.3. It stretched two other crystals' by 0.2, and left several as they were. In this crystal, atoms of Mo or W have moments, and their polyhedra share edges or faces. Not all such neighbours really bond. But if these do, their moments, their couplings and the gap may be false, and a form with shorter bonds may be more stable. An oxide may also seem much more stable than it is: of 36 with such moments, the U lowered the energy above the hull in 28, and by over 100 meV per atom in 11."]}}